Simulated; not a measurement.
{"formula": "NiIr4In5", "space_group": "P4/mmm", "property": "relaxed structure and formation energy", "method": {"name": "r²SCAN", "program": "our DFT code", "known_error": "On alloys and other crystals with few anions or none in our tests, it missed measured formation enthalpies by 0.05 eV per atom and volumes by 1.5% on average. Its competing phases and elements may have used any of our builds. Put on one zero, their energies agreed within 0.13 meV per atom in nine of ten, but about one magnetic run in fifty ended in another state."}, "notes": ["A learned potential took the relaxation's first steps, and DFT finished it. No distortion of lower symmetry was looked for, except any that an order of spins or orbitals brings, so the crystal may be unstable against one.", "The values with spin–orbit coupling rest on a further run, with no atom moved. All the others leave it out. In our tests on six compounds, our DFT code and VASP differed by 0.01 eV per atom on average in the coupling's effect on the formation energy.", "The hull is built from a list of measured and predicted phases of these elements, in the same method. Most of those were relaxed by a learned potential and then loosely by DFT, which in a few left the potential's cell as it was.", "In our tests the cohesive energies of 22 transition metals missed by 0.4 eV per atom on average, and a compound carries its elements' errors in proportion.", "The states at the Fermi level are averaged over about 0.1 eV.", "A label such as Ir1 counts that element's sites, in the structure's order.", "The formation energy is relative to ferromagnetic fcc Ni, fcc Ir and tetragonal In.", "Our list of phases has no other structure of this formula, so none was compared."], "structure": {"cell": {"a": 3.078, "c": 17.364}, "sites": [["Ni", "1a", 0, 0, 0], ["Ir", "2g", 0, 0, 0.1934], ["Ir", "2g", 0, 0, 0.3979], ["In", "1d", 0.5, 0.5, 0.5], ["In", "2h", 0.5, 0.5, 0.0933], ["In", "2h", 0.5, 0.5, 0.2964]], "relaxed_in": "r²SCAN", "before_relaxation": {"source": "a guess, made by putting other elements into a known structure and scaling its cell", "space_group": "P4/mmm", "cell": {"a": 3.183, "c": 16.634}, "sites": [["Ni", "1a", 0, 0, 0], ["Ir", "2g", 0, 0, 0.196], ["Ir", "2g", 0, 0, 0.3986], ["In", "1d", 0.5, 0.5, 0.5], ["In", "2h", 0.5, 0.5, 0.0945], ["In", "2h", 0.5, 0.5, 0.2971]]}}, "values": {"formation_energy_eV_per_atom": -0.139, "energy_above_hull_meV_per_atom": 77, "cohesive_energy_eV_per_atom": 4.65, "band_gap_eV": 0.0, "states_at_fermi_level_per_eV_per_atom": 0.37, "unenhanced_sommerfeld_coefficient_mJ_per_K2_per_mol_of_atoms": 0.86, "density_g_per_cm3": 14.15, "volume_Å3_per_atom": 16.45, "magnetic_order": "none", "formation_energy_with_spin_orbit_eV_per_atom": -0.12, "band_gap_with_spin_orbit_eV": 0.0, "states_at_fermi_level_with_spin_orbit_per_eV_per_atom": 0.37, "dimensions_of_bonding": 3, "is_polar": false, "nearest_neighbours_Å": {"Ni–In": 2.71, "Ir–In": 2.79}, "neighbours": {"Ni": "8 In at 2.71 Å and 4 Ni at 3.08 Å", "Ir1": "8 In (4 at 2.79 and 4 at 2.82 Å) and 4 Ir at 3.08 Å", "Ir2": "8 In (4 at 2.80 and 4 at 2.81 Å) and 4 Ir at 3.08 Å [cuboctahedron]", "In1": "8 Ir at 2.81 Å and 4 In at 3.08 Å", "In2": "4 Ni at 2.71 Å, 4 Ir at 2.79 Å and 4 In at 3.08 Å", "In3": "8 Ir (4 at 2.80 and 4 at 2.82 Å) and 4 In at 3.08 Å"}, "shortest_distances_of_other_pairs_Å": {"Ni–Ir": 3.36}, "lowest_mixture_of_other_formulas": [{"formula": "IrIn2", "space_group": "Fm-3m", "share_of_atoms": 0.75, "formation_energy_eV_per_atom": -0.282, "structure_is_from": "Alexandria"}, {"formula": "NiIr", "space_group": "I4_1/amd", "share_of_atoms": 0.2, "formation_energy_eV_per_atom": -0.021, "structure_is_from": "Alexandria"}, {"formula": "Ir", "share_of_atoms": 0.05}], "energy_above_that_mixture_meV_per_atom": 77}, "notes_on_the_results": {"notes": ["No lower state came from starting with parallel or opposed spins."]}, "run_times": {"relaxation_and_ground_state": ["The learned potential PET-OMat, first guess at the structure, which DFT may not use (10 atoms): 10 s on 4 vCPUs (AMD EPYC).", "Our DFT code, r²SCAN single point, 8 runs: from 10 s (10 atoms, 196 k-points, light settings) to 28 s (20 atoms, 98 k-points, spin-polarised, light settings) on 4 vCPUs (AMD EPYC), summing to 2.2 min.", "Our DFT code, r²SCAN single point, 3 runs (20 atoms, spin-polarised, light settings): from 13 s (128 k-points) to 17 s (98 k-points) on 16 vCPUs (AMD EPYC), summing to 43 s.", "Our DFT code, r²SCAN relaxation, 2 runs (10 atoms): 10 s (288 k-points, 6 steps) and 12 s (512 k-points, 5 steps) on 16 vCPUs (AMD EPYC).", "Our DFT code, r²SCAN single point with band energies (10 atoms, 324 k-points, bands at 162 k-points): 9 s on 16 vCPUs (AMD EPYC).", "Our DFT code, r²SCAN single point with density of states (10 atoms, 162 k-points, 1,296-point k-mesh for the density of states): 25 s on 4 vCPUs (AMD EPYC).", "Our DFT code, r²SCAN+SOC single point with density of states (10 atoms, 162 k-points, 1,296-point k-mesh for the density of states): 28 s on 16 vCPUs (AMD EPYC).", "Together these used 38 vCPU-minutes."]}}